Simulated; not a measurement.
{"formula": "YbRh2", "space_group": "Fd-3m", "property": "surface energy and work function", "of": {"face": "(1 0 0)", "terminations": ["2 Rh, with Yb at 0.93 Å beneath it as cut", "Yb, with 2 Rh at 0.93 Å beneath it as cut"]}, "method": {"name": "r²SCAN on a slab", "program": "dft"}, "notes": ["The cut breaks 35.9 Yb–Rh (3.09 Å), 14.4 Rh–Rh (2.64 Å) and 7.2 Yb–Yb (3.23 Å) bonds per nm², for the two new faces together.", "The slab's two sides differ, so its energy and stress are their means, and any pair of numbers is in the order of the terminations.", "The slab is bare and stoichiometric. A learned potential (PET-OMat) chose its cut and starting positions, from which r²SCAN relaxed it, with its middle held.", "The values leave out spin–orbit coupling.", "The remaining notes are on the crystal's structure and ground state.", "r²SCAN binds trivalent Yb too weakly, by about 0.6 eV for each Yb atom beyond its usual error, and divalent YbCl₂ by 0.4, in our tests against measurement. It also puts Yb's filled 4f levels too high, which narrows the gap of a compound of divalent Yb or closes it.", "r²SCAN can give a metal moments that are too large, or that the real one lacks, and can choose the wrong order."], "caution": "Some of these results are doubtful; see the notes after them.", "values": {"mean_surface_energy_J_per_m2": null, "work_function_eV": null}, "structure": {"origin_choice": 2, "cell": {"a": 7.462}, "sites": [["Yb", "8a", 0.125, 0.125, 0.125], ["Rh", "16d", 0.5, 0.5, 0.5]], "relaxed_in": "r²SCAN", "starting_structure": "a measured one from the Crystallography Open Database", "slab": {"atoms": 24, "thickness_A": 14.9, "surface_cell": {"a": 5.28, "b": 5.28, "gamma": 90.0}}}, "ground_state": {"method": "r²SCAN", "program": "dft", "energy_above_hull_meV_per_atom": 0, "magnetic_order": "antiferromagnetic"}, "notes_on_the_results": {"notes": ["Those differ slightly, which adds to the error of any difference between the runs, and can by itself fail a check.", "The slab, or the cell that it's set against, may not have kept the crystal's state of spins and orbitals. So its figures are unreliable, and none is given as a value."], "on_the_method": {"known_error": "None applies, since it gives no value."}}, "run_times": {"this_property": ["The learned potential PET-OMat, first guess at the structure, which DFT may not use (12 atoms): 10 s on 4 vCPUs (AMD EPYC).", "The learned potential PET-OMat, screening and relaxations of candidate slabs, 3 runs (at most 96 atoms): from 48 s (1 face) to 2.4 min (7 faces) on 16 vCPUs (AMD EPYC), summing to 4.3 min.", "r²SCAN relaxation in a fixed cell, 4 runs (spin-polarised, cell with vacuum): from 4.5 min (48 atoms, 28 k-points, 5 steps) to 17 min (60 atoms, 16 k-points, 6 steps) on 16 vCPUs (AMD EPYC), summing to 45 min.", "r²SCAN single point, 9 runs (spin-polarised): from 51 s (12 atoms, 1,089 k-points) to 46 min (60 atoms, 36 k-points, cell with vacuum) on 16 vCPUs (AMD EPYC), summing to 90 min.", "r²SCAN relaxation in a fixed cell, with its SCF unconverged, 4 runs (spin-polarised, cell with vacuum): from 14 min (24 atoms, 49 k-points) to 79 min (48 atoms, 25 k-points) on 16 vCPUs (AMD EPYC), summing to 3.8 h.", "r²SCAN relaxation in a fixed cell, unfinished, 2 runs (36 atoms, 28 k-points, spin-polarised, cell with vacuum): 5.0 h each on 32 vCPUs (AMD EPYC).", "r²SCAN relaxation in a fixed cell, 2 runs (spin-polarised, cell with vacuum): 61 min (24 atoms, 49 k-points, 4 steps) and 3.3 h (48 atoms, 25 k-points, 5 steps) on 32 vCPUs (AMD EPYC).", "r²SCAN single point, with its SCF unconverged (24 atoms, 121 k-points, spin-polarised, cell with vacuum): 55 min on 16 vCPUs (AMD EPYC).", "r²SCAN single point (24 atoms, 121 k-points, spin-polarised, cell with vacuum): 87 min on 32 vCPUs (Intel Xeon).", "r²SCAN single point (24 atoms, 576 k-points, spin-polarised): 6.9 min on 16 vCPUs (AMD EPYC).", "Together these used 618 vCPU-hours.", "These runs were for 8 cuts of its faces together."]}}